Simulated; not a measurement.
{"formula": "SrAg6P2", "space_group": "P4/mmm", "property": "optical response and colour of a metal", "method": {"name": "r²SCAN", "program": "dft", "known_error": "In our tests on 21 metals, its reflectance near 633 nm missed the measured one by 4 percentage points in the median, but by 19 to 28 in copper, TiN and AuAl₂, and in an earlier test by 38 in VN."}, "notes": ["The spectrum is that of independent particles, without local fields or spin–orbit coupling. The free electrons' damping isn't calculated, but taken as 0.1 eV. The transitions between bands are smeared by 0.1 eV, and their lifetimes, which would smooth peaks and dips, are left out.", "A reflectance is a flat surface's at normal incidence, and the colour is that of its mirror reflection in daylight. They and ε are means over polarisations. The film is free-standing and has that mean ε, and the sunlight is AM1.5G. The sphere is far smaller than the wavelength, and a value for a range is a mean over photon energy. The dip is the lowest clear local minimum from 390 to 750 nm, and its place is only rough.", "r²SCAN puts the filled d bands of Ag too high, so any transitions from them begin too low, in a true metal by some tenths of an eV.", "The lowest plasmon is taken as the first energy at which ε₁ rises through zero with an ε₂ under 2, or under 5 if that zero is sharp. The strongest peak of energy loss can lie far higher. Over 8 eV ε₁ often grazes zero, so the plasmon can be many eV wide, and another zero could have counted. Its energy hasn't been tested against measurement."], "values": {"unscreened_plasma_energy_of_free_electrons_eV": 4.19, "least_unscreened_plasma_energy_over_polarisations_eV": 3.71, "polarisation_of_plasmon_and_onset": "along c", "lowest_plasmon_eV": 10.89, "interband_onset_eV": null, "reflectance_percent": {"450 nm": 42, "550 nm": 45, "633 nm": 40, "650 nm": 39}, "permittivity_at_633_nm": {"ε1": 0.94, "ε2": 11}, "dip_in_reflectance": {"wavelength_nm": 650, "reflectance_percent": 39}, "interband_ε2": {"0.5 eV": 63, "0.75 eV": 37, "1 eV": 32, "1.25 eV": 23, "1.5 eV": 12, "2 eV": 11, "3 eV": 8.2, "5 eV": 5.1}, "colour_CIELAB": {"L*": 72, "a*": -2, "b*": 2, "C*": 3}, "sunlight_absorbed_by_an_opaque_piece_percent": 43, "daylight_through_a_10_nm_film_percent": 36, "width_of_hyperbolic_range_eV": 0.0, "absorption_of_a_small_sphere_in_water_um2_per_um3": {"400 to 700 nm": 21, "700 to 1350 nm": 8.8}, "mean_interband_ε2_from_800_to_2500_nm": 31}, "structure": {"cell": {"a": 4.199, "c": 9.575}, "sites": [["Sr", "1a", 0, 0, 0], ["Ag", "1b", 0, 0, 0.5], ["Ag", "1d", 0.5, 0.5, 0.5], ["Ag", "4i", 0, 0.5, 0.289], ["P", "2h", 0.5, 0.5, 0.1182]], "relaxed_in": "r²SCAN", "starting_structure": "a calculated one from the Alexandria database"}, "ground_state": {"method": "r²SCAN", "program": "dft", "energy_above_hull_meV_per_atom": 49, "magnetic_order": "none"}, "notes_on_the_results": {"notes": ["The free electrons' plasma energy is 4.19 eV (3.7 across c and 5.0 along c). The plasmon is given for light polarised along c, where the crystal conducts best. With the transitions between bands, the lowest plasmon lies at 10.89 eV, where that polarisation's ε₁ rises through zero and ε₂, with the free electrons' part, is 1.6.", "Up to 8 eV, the mean ε₂ of the transitions between bands has a local peak of 13 at 2.1 eV. For light polarised along c, the ε₂ of the transitions between bands is already over 1 at 0.3 eV, the lowest energy that is looked at, so no onset is given. A clear window, in which it stays under 1 just above the plasmon, is looked for only where the plasmon lies under 5 eV.", "At 633 nm, by axis, ε is 1.7 + 7.5i across c and −0.63 + 17i along c. Depending on the polarisation, it reflects 33% across c and 52% along c, a contrast of 18 points by the unrounded values.", "Between 0.5 and 5 eV, a small sphere of it in water absorbs with its most prominent peak at 1.77 eV, where its cross-section for each volume is 25 μm² per μm³ and ε is −2.8 + 6.1i for the polarisation that absorbs most. By 5 eV that cross-section has risen further, to 73. The sphere's plasmon needs ε₁ near −3.5 and a small ε₂.", "From 2.28 eV to 4.25 eV, ε₁ is negative for one polarisation and positive for another, and that is the widest of several such stretches. But to count as hyperbolic it has to be larger in size than ε₂ in both, and no such range is 0.05 eV wide. Within that stretch it comes nearest at 3.40 eV, where ε is 4.0 + 8.6i across c and −4.5 + 7.2i along c."]}, "run_times": {"this_property": ["r²SCAN single point with independent-particle optics (9 atoms, 384 k-points, 192-point k-mesh for the optics, 124 bands, k·p interpolation between the k-points): 63 s on 4 vCPUs (AMD EPYC)."]}}